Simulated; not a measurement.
{"formula": "Mg2Pt3As", "space_group": "R-3m", "property": "relaxed structure and formation energy", "method": {"name": "r²SCAN", "program": "our DFT code", "known_error": "On alloys and other crystals with few anions or none in our tests, it missed measured formation enthalpies by 0.05 eV per atom and volumes by 1.5% on average. Its competing phases and elements may have used any of our builds. Put on one zero, their energies agreed within 0.13 meV per atom in nine of ten, but about one magnetic run in fifty ended in another state."}, "notes": ["A learned potential took the relaxation's first steps, and DFT finished it. No distortion of lower symmetry was looked for, except any that an order of spins or orbitals brings, so the crystal may be unstable against one.", "The values with spin–orbit coupling rest on a further run, with no atom moved. All the others leave it out. In our tests on six compounds, our DFT code and VASP differed by 0.01 eV per atom on average in the coupling's effect on the formation energy.", "The hull is built from a list of measured and predicted phases of these elements, in the same method. Most of those were relaxed by a learned potential and then loosely by DFT, which in a few left the potential's cell as it was.", "In our tests the cohesive energies of 22 transition metals missed by 0.4 eV per atom on average, and a compound carries its elements' errors in proportion.", "The states at the Fermi level are averaged over about 0.1 eV.", "The formation energy is relative to hcp Mg, fcc Pt and black As (not its usual form).", "Our list of phases has no other structure of this formula, so none was compared."], "structure": {"cell": {"a": 5.459, "c": 11.682}, "sites": [["Mg", "6c", 0, 0, 0.3733], ["Pt", "9d", 0.5, 0, 0.5], ["As", "3a", 0, 0, 0]], "relaxed_in": "r²SCAN", "before_relaxation": {"source": "a calculated one from the Alexandria database", "space_group": "R-3m", "cell": {"a": 5.506, "c": 11.8}, "sites": [["Mg", "6c", 0, 0, 0.3728], ["Pt", "9d", 0.5, 0, 0.5], ["As", "3a", 0, 0, 0]]}}, "values": {"formation_energy_eV_per_atom": -0.653, "energy_above_hull_meV_per_atom": 131, "cohesive_energy_eV_per_atom": 4.54, "band_gap_eV": 0.0, "states_at_fermi_level_per_eV_per_atom": 0.32, "unenhanced_sommerfeld_coefficient_mJ_per_K2_per_mol_of_atoms": 0.76, "density_g_per_cm3": 11.71, "volume_Å3_per_atom": 16.75, "magnetic_order": "none", "formation_energy_with_spin_orbit_eV_per_atom": -0.623, "band_gap_with_spin_orbit_eV": 0.0, "states_at_fermi_level_with_spin_orbit_per_eV_per_atom": 0.36, "dimensions_of_bonding": 3, "is_polar": false, "nearest_neighbours_Å": {"Pt–As": 2.5, "Mg–Pt": 2.88}, "neighbours": {"Mg": "9 Pt (3 at 2.88 and 6 at 3.10 Å), 4 Mg (1 at 2.96 and 3 at 3.29 Å) and 3 As at 3.19 Å", "Pt": "2 As at 2.50 Å, 4 Pt at 2.73 Å and 6 Mg (2 at 2.88 and 4 at 3.10 Å)", "As": "6 Pt at 2.50 Å and 6 Mg at 3.19 Å"}, "lowest_mixture_of_other_formulas": [{"formula": "MgPt", "space_group": "P4/mmm", "share_of_atoms": 0.583, "formation_energy_eV_per_atom": -0.912, "structure_is_by_analogy": true}, {"formula": "PtAs2", "space_group": "Pa-3", "share_of_atoms": 0.25, "formation_energy_eV_per_atom": -0.592, "structure_is_from": "the Materials Project"}, {"formula": "MgPt3", "space_group": "Pm-3m", "share_of_atoms": 0.167, "formation_energy_eV_per_atom": -0.625, "structure_is_from": "the Materials Project"}], "energy_above_that_mixture_meV_per_atom": 131}, "notes_on_the_results": {"notes": ["Through its 3 As, Mg shares edges with 3 Mg, and corners with 9 Mg (Mg–As–Mg 118 to 180°). That count leaves out Pt.", "No lower state came from starting with parallel spins."]}, "run_times": {"relaxation_and_ground_state": ["The learned potential PET-MAD, first guess at the structure, which DFT may not use (6 atoms): 8 s on 4 vCPUs (AMD EPYC).", "Our DFT code, r²SCAN single point, 5 runs (6 atoms): from 7 s (7×7×7 k-mesh, light settings) to 15 s (10×10×10 k-mesh) on 4 vCPUs (Intel Xeon), summing to 53 s.", "Our DFT code, r²SCAN relaxation (6 atoms, 500 k-points, 4 steps): 16 s on 4 vCPUs (Intel Xeon).", "Our DFT code, r²SCAN single point with band energies (6 atoms, 484 k-points, bands at 247 k-points): 27 s on 4 vCPUs (Intel Xeon).", "Our DFT code, r²SCAN single point with density of states (6 atoms, 6×6×6 k-mesh, 12×12×12 k-mesh for the density of states): 14 s on 4 vCPUs (Intel Xeon).", "Our DFT code, r²SCAN+SOC single point with density of states (6 atoms, 6×6×6 k-mesh, 12×12×12 k-mesh for the density of states): 20 s on 16 vCPUs (Intel Xeon).", "Together these used 13 vCPU-minutes."]}}